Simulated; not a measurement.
{"formula": "Li2Cu2TeO6", "space_group": "C2/m", "property": "surface energy and band edges", "of": {"face": "(0 0 1)", "termination": "half a plane of Li, with 2 O at 1.23 Å beneath it as cut", "pattern": "1 of 2 that end so"}, "method": {"name": "r²SCAN on a slab, with HSE06 for the band edges that are marked so", "program": "dft", "known_error": "Magnets with a gap are untested, and on ten faces of other crystals ionisation energies were on average 0.8 eV too low in r²SCAN and 0.4 eV off in HSE06, and up to 1.7 and 1.1 too low."}, "notes": ["The slab was started in the crystal's magnetic order, and no other was tried at the face.", "The moments are sizes, for each element's outermost atoms, however deep those lie. Each is within a sphere whose radius is about 0.4 of its atom's shortest bond, so a change in that bond at the face changes the value by that alone.", "The cut leaves half of one plane on each side, and a face that ends in a whole plane can have very different values.", "The cut breaks 24.6 Li–O (2.04 to 2.39 Å) bonds per nm², for the two new faces together.", "The slab's atoms weren't shaken in DFT, so any distortion that orders the orbitals at the face may have been missed. In our tests with a U on six faces whose ions have a choice of orbitals, shaking lowered two surface energies, by 12 and 23%.", "The slab is bare and stoichiometric. A learned potential (PET-OMat) chose its cut and starting positions, from which r²SCAN relaxed it, with its middle held. A reconstruction may have been missed.", "The values leave out spin–orbit coupling.", "The remaining notes are on the crystal's structure and ground state.", "r²SCAN can choose the wrong magnetic order, or give one to a crystal that really has none."], "caution": "The crystal's structure or ground state is in some doubt; see the notes after the results.", "structure": {"cell": {"a": 5.685, "b": 8.59, "c": 5.356, "beta": 115.76}, "sites": [["Li", "4g", 0, 0.1999, 0], ["Cu", "4h", 0, 0.3366, 0.5], ["Te", "2c", 0, 0, 0.5], ["O", "4i", 0.2374, 0, 0.3202], ["O", "8j", 0.1936, 0.1662, 0.7444]], "relaxed_in": "r²SCAN", "starting_structure": "a calculated one from the Materials Project", "slab": {"atoms": 110, "thickness_A": 24.1, "surface_cell": {"a": 5.15, "b": 9.55, "gamma": 83.2}}}, "values": {"surface_energy_J_per_m2": 0.6, "ionisation_energy_eV": 4.32, "electron_affinity_eV": 2.71, "ionisation_energy_hse06_eV": 5.59, "electron_affinity_hse06_eV": 1.67, "gap_at_face_eV": 1.61, "tensile_surface_stress_averaged_over_directions_N_per_m": -0.3, "outer_atoms_move_out_from_slab_middle_A": {"Li": -0.39}, "moment_within_spheres_of_topmost_atoms_μB": {"Cu": 0.65}, "their_moment_within_spheres_in_the_crystal_μB": {"Cu": 0.65}}, "ground_state": {"method": "r²SCAN", "program": "dft", "energy_above_hull_meV_per_atom": 16, "magnetic_order": "antiferromagnetic"}, "notes_on_the_results": {"notes": ["Another cut of this face gives 0.6 J/m².", "The remaining notes are on the crystal's structure and ground state.", "Without a U, the gap in r²SCAN of a compound with moments on an open d shell can be several times too narrow."]}, "run_times": {"this_property": ["The learned potential PET-OMat, first guess at the structure, which DFT may not use (22 atoms): 14 s on 4 vCPUs (AMD EPYC).", "The learned potential PET-OMat, screening and relaxations of candidate slabs, 5 runs: from 9 s (at most 96 atoms) to 7.2 min (at most 96 atoms, 10 faces) on 16 vCPUs (AMD EPYC), summing to 18 min.", "r²SCAN relaxation in a fixed cell, 8 runs (spin-polarised, cell with vacuum): from 45 s (44 atoms, 12 k-points, 7 steps) to 2.9 min (176 atoms, 4 k-points, 5 steps) on 16 vCPUs (AMD EPYC), summing to 12 min.", "r²SCAN single point, 15 runs (spin-polarised): from 10 s (22 atoms, 44 k-points) to 2.1 min (176 atoms, 4 k-points, cell with vacuum) on 16 vCPUs (AMD EPYC), summing to 12 min.", "r²SCAN single point with band energies, 5 runs (spin-polarised): from 9 s (22 atoms, 32 k-points, bands at 1 k-point) to 6.0 min (176 atoms, 4 k-points, bands at 14 k-points, cell with vacuum) on 16 vCPUs (AMD EPYC), summing to 15 min.", "HSE06 single point with band energies (22 atoms, 32 k-points, bands at 5 k-points, spin-polarised): 75 s on 16 vCPUs (AMD EPYC).", "HSE06 single point, 4 runs (spin-polarised, cell with vacuum): from 2.6 min (44 atoms, 9 k-points) to 10 min (110 atoms, 4 k-points) on 16 vCPUs (AMD EPYC), summing to 21 min.", "Together these used 21 vCPU-hours.", "These runs were for 4 cuts of its faces together."]}}